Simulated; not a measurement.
{"formula": "ScZrMnCo3", "space_group": "R3m", "property": "magnetic moments under pressure", "method": {"name": "r²SCAN, from cells of slightly less and more volume with the shape and atoms relaxed, at 0 K", "program": "dft", "known_error": "In our tests of r²SCAN on three strongly magnetic metals, the net moment's fall with pressure was within 12% of the measured one in two of them, but three times too small in YFe₂, and in 29 crystals whose d ln m/d ln V was 1 or more, another meta-GGA found no magnetic order in half, and typically differed by a factor of two in the rest."}, "notes": ["The remaining notes are on the crystal's structure and ground state.", "r²SCAN puts the magnetic metals Cr, Fe and Co too low in energy beside many of their compounds, so one that has been made can seem unstable, most of all where that element is among its competing phases.", "r²SCAN can give a metal moments that are too large, or that the real one lacks, and can choose the wrong order."], "structure": {"cell": {"a": 4.972, "c": 11.98}, "sites": [["Sc", "3a", 0, 0, 0], ["Zr", "3a", 0, 0, 0.2505], ["Mn", "3a", 0, 0, 0.6246], ["Co", "9b", 0.1674, 0.8326, 0.4584]], "relaxed_in": "r²SCAN", "starting_structure": "a calculated one, made by putting other elements into a structure from the Materials Project or the Crystallography Open Database and relaxing it with the learned potential PET-OMat"}, "values": {"log_moment_slope_with_log_volume": 1.55, "hydrostatic_bulk_modulus_GPa": 130}, "ground_state": {"method": "r²SCAN", "program": "dft", "energy_above_hull_meV_per_atom": 43, "magnetic_order": "ferrimagnetic"}, "notes_on_the_results": {"notes": ["With 2% less and more volume (steps of 0.02 in ln V), and the shape and atoms relaxed, in the same magnetic order, the pressure changes by +2.73 and −2.49 GPa, which is a bulk modulus of 130 GPa. Each 1% of volume changes a by 0.29% and c by 0.42%.", "The integral of the spin density's size, which is 1.59 μB per atom, changes by −3.14% when squeezed and by +3.06% when stretched, so d ln m/d ln V is 1.55. The net moment changes by −0.127 and +0.134 μB per formula unit."]}, "run_times": {"this_property": ["r²SCAN relaxation in a fixed cell, 5 runs (6 atoms, 10×10×10 k-mesh, spin-polarised): from 15 s (2 steps) to 28 s (3 steps) on 16 vCPUs (AMD EPYC), summing to 1.8 min."]}}